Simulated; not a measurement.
{"formula": "Mn2RhSe4", "space_group": "Cm", "property": "phonon spectrum", "method": {"name": "harmonic phonons by finite displacements in r²SCAN", "program": "The DFT code for the forces and phonopy 4.13 for the dynamical matrices, with our own scripts for the force constants, their interpolation and the sums", "known_error": "In our tests on crystals that r²SCAN makes magnetic metals, the highest optical frequency at Γ, without any longitudinal shift, was typically 4% from the measured one and at worst 19% (12 crystals), but it gave a stable ferromagnet (hcp Co) a large imaginary mode in two programs. Those tests had phonopy's usual interpolation, and not this one, which hasn't been tested against measurement. It's least sure for the softest sound waves, which it can make too stiff or too soft, and so for the displacements, above all in layers, chains or molecules."}, "notes": ["The force constants are from frozen waves at 8 distinct wavevectors, on a superlattice that is at least 7 Å across.", "Its magnetic state has less symmetry than its space group, as has any distortion that comes with it, which can split modes, and where it makes two kinds of one named point, the softer is listed.", "The electrons are smeared by 0.15 eV, which weakens any anomaly that comes from the Fermi surface.", "On a superlattice under 10 Å across the displacements may be off by 5% or more, since it has few of the long waves on which they rest.", "The sums over the modes are given whether or not the crystal survives to each temperature, and leave out anharmonicity, thermal expansion, the electrons' part and the spins' part.", "The k-points can move a metal's low modes far: in our tests a denser mesh raised one by half in one metal, and made a large imaginary one real in another.", "An instability that the Fermi surface causes between the calculated wavevectors could be missed, as could a weak one to a uniform strain.", "The Debye temperature is that of a Debye spectrum with the same mean frequency, and can lie far from the usual one, which rests on the sound waves.", "Wavevectors q are in the reciprocal axes of the conventional cell.", "The remaining notes are on the crystal's structure and ground state.", "Without a U, r²SCAN can turn an insulating sulfide or selenide with moments into a metal, as r²SCAN did GaV₄S₈ in our tests, though most such metals had no gap in HSE06 either.", "r²SCAN can give a metal moments that are too large, or that the real one lacks, and can choose the wrong order."], "caution": "The crystal's structure or ground state is in some doubt; see the notes after the results.", "values": {"has_imaginary_modes": false, "highest_frequency_cm-1": 243, "optical_frequencies_at_gamma_cm-1": [80, 88, 98, 106, 117, 139, 140, 148, 162, 167, 172, 197, 204, 212, 215, 218, 224, 241], "frequencies_at_zone_boundary_cm-1": {"q = (1, 0, 1/2)": [41, 49, 61, 66, 82, 87, 92, 117, 140, 144, 151, 164, 170, 174, 190, 202, 205, 214, 216, 219, 241], "q = (1, 0, 0)": [41, 50, 65, 67, 80, 83, 96, 120, 131, 137, 140, 156, 165, 177, 182, 201, 212, 218, 219, 228, 243], "q = (0, 0, 1/2)": [44, 54, 63, 65, 86, 97, 100, 122, 132, 140, 151, 162, 166, 180, 182, 198, 209, 214, 218, 225, 243], "q = (1/2, 1/2, 1/2)": [70, 79, 80, 94, 99, 107, 121, 128, 133, 140, 147, 160, 176, 179, 195, 198, 206, 210, 217, 226, 235], "q = (1/2, 1/2, 0)": [71, 78, 89, 96, 108, 114, 118, 121, 139, 150, 157, 161, 168, 178, 193, 195, 205, 209, 213, 219, 233]}, "dispersion_cm-1": {"(ζ, 0, 0)": {"ζ = 0": [0, 0, 0, 80, 88, 98, 106, 117, 139, 140, 148, 161, 167, 172, 197, 204, 212, 215, 218, 224, 241], "ζ = 1/4*": [14, 15, 25, 80, 89, 96, 104, 117, 136, 140, 148, 161, 167, 172, 195, 203, 213, 215, 218, 225, 242], "ζ = 1/2*": [27, 29, 46, 78, 86, 93, 98, 116, 133, 138, 146, 161, 166, 176, 189, 201, 214, 216, 218, 226, 242], "ζ = 3/4*": [37, 42, 61, 73, 81, 87, 96, 118, 132, 137, 143, 158, 165, 178, 184, 201, 213, 217, 219, 228, 243], "ζ = 1": [41, 50, 65, 67, 80, 83, 96, 120, 131, 137, 140, 156, 165, 177, 182, 201, 212, 218, 219, 228, 243]}, "(0, ζ, 0)": {"ζ = 0": [0, 0, 0, 80, 88, 98, 106, 117, 139, 140, 148, 161, 167, 172, 197, 204, 212, 215, 218, 224, 241], "ζ = 1/4*": [44, 56, 81, 92, 105, 111, 115, 128, 134, 136, 146, 156, 158, 180, 193, 198, 208, 212, 220, 224, 236], "ζ = 1/2*": [74, 77, 85, 102, 106, 109, 121, 129, 138, 147, 153, 160, 171, 177, 191, 196, 205, 210, 212, 218, 234], "ζ = 3/4*": [53, 62, 74, 90, 97, 104, 114, 129, 139, 143, 157, 159, 166, 176, 178, 199, 209, 211, 214, 224, 235], "ζ = 1": [41, 50, 65, 67, 80, 83, 96, 120, 131, 137, 140, 156, 165, 177, 182, 201, 212, 218, 219, 228, 243]}, "(0, 0, ζ)": {"ζ = 0": [0, 0, 0, 80, 88, 98, 106, 117, 139, 140, 148, 161, 167, 172, 197, 204, 212, 215, 218, 224, 241], "ζ = 1/8*": [16, 18, 28, 79, 86, 97, 103, 122, 136, 141, 149, 162, 165, 173, 196, 202, 213, 215, 217, 224, 241], "ζ = 1/4*": [30, 34, 54, 75, 80, 96, 100, 127, 133, 141, 150, 162, 165, 175, 191, 200, 213, 214, 217, 224, 242], "ζ = 3/8*": [40, 47, 65, 70, 80, 95, 99, 125, 132, 140, 151, 162, 166, 178, 185, 199, 210, 214, 218, 225, 242], "ζ = 1/2": [44, 54, 63, 65, 86, 97, 100, 122, 132, 140, 151, 162, 166, 180, 182, 198, 209, 214, 218, 225, 243]}}, "density_of_states": {"bin_width_cm-1": 20, "percent_of_modes": [0, 1, 4, 8, 11, 9, 11, 11, 11, 8, 16, 8, 1]}, "mean_frequency_cm-1": 149, "mean_frequency_by_element_cm-1": {"Mn": 151, "Rh": 165, "Se": 144}, "debye_temperature_of_the_mean_frequency_K": 285, "widest_gap_cm-1": 0, "zero_point_energy_meV_per_atom": 27.7, "vibrational_free_energy_meV_per_atom": {"50 K": 27, "100 K": 23, "200 K": 2, "298 K": -30, "600 K": -173, "1000 K": -421}, "vibrational_entropy_J_per_K_mol_atoms": {"50 K": 4.0, "100 K": 12.8, "200 K": 26.8, "298 K": 36.0, "600 K": 53.0, "1000 K": 65.7}, "isochoric_heat_capacity_J_per_K_mol_atoms": {"50 K": 8.1, "100 K": 17.1, "200 K": 22.5, "298 K": 23.8, "600 K": 24.6, "1000 K": 24.8}, "isochoric_specific_heat_at_298_K_J_per_g_K": 0.315, "mean_on_site_force_constant_N_per_m": {"Mn": 85, "Rh": 187, "Se": 109}, "rms_displacement_along_one_axis_at_298_K_Å": {"Mn": 0.108, "Rh": 0.083, "Se": 0.096}, "rms_displacement_along_one_axis_at_0_K_Å": {"Mn": 0.05, "Rh": 0.036, "Se": 0.043}, "rms_displacement_by_axis_at_298_K_Å": {"Mn": {"a": 0.105, "b": 0.115, "c": 0.109}, "Rh": {"a": 0.094, "b": 0.074, "c": 0.079}, "Se": {"a": 0.102, "b": 0.093, "c": 0.091}}}, "structure": {"cell": {"a": 13.415, "b": 3.702, "c": 6.446, "beta": 118.46}, "sites": [["Mn", "2a", 0, 0, 0], ["Mn", "2a", 0.2555, 0, 0.2825], ["Rh", "2a", 0.5129, 0, 0.5495], ["Se", "2a", 0.1311, 0, 0.8099], ["Se", "2a", 0.3842, 0, 0.731], ["Se", "2a", 0.6193, 0, 0.3087], ["Se", "2a", 0.894, 0, 0.2593]], "relaxed_in": "r²SCAN", "starting_structure": "a calculated one from the Open Quantum Materials Database"}, "ground_state": {"method": "r²SCAN", "program": "dft", "energy_above_hull_meV_per_atom": 67, "magnetic_order": "antiferromagnetic"}, "notes_on_the_results": {"notes": ["For the interpolation, each force constant is shared among its pair's periodic images, with weights that fall as the seventh power of their distance, and the shares are then adjusted to meet Born and Huang's conditions of rotational invariance and zero stress. That leaves the modes at the superlattice's own wavevectors as they were calculated.", "The zone's boundary is listed only where a wave doubles the cell. The softest mode there has 60% of its kinetic energy on Se, 21% on Rh and 19% on Mn. Se moves furthest.", "The spectrum has no gap wider than 6 cm⁻¹.", "The forces are those of its calculated antiferromagnetic order at 0 K.", "The dispersion's lines are in the reciprocal axes of the conventional cell, and run from Γ up to the wave that doubles the primitive cell. A point with * is interpolated, which is least sure for the lowest branches, and can make a real mode imaginary, or an imaginary one real. On a superlattice under 10 Å across, a low mode with * can be off by half or more, as one was in our test of HfVGe. The moments make some equivalent directions unlike. Each line is only one of those, and its indices don't say which.", "The remaining notes are on the crystal's structure and ground state.", "In its magnetic order, a distortion strains the crystal by up to 0.5% and shifts atoms by up to 0.03 Å, which is averaged out in the structure that is given."]}, "run_times": {"this_property": ["r²SCAN single point, 190 runs (spin-polarised): from 72 s to 7.2 min (both of those: 28 atoms, 192 k-points) on 16 vCPUs, summing to 7.9 h.", "phonopy, phonon spectrum and thermal properties from given force constants (7 atoms): 3 s on 4 vCPUs (AMD EPYC).", "phonopy, phonon spectrum and thermal properties from given force constants (7 atoms): 2 s on 1 vCPU (Intel Xeon).", "phonopy, phonon density of states from given force constants (7 atoms): 1 s on 1 vCPU (Intel Xeon).", "phonopy, phonon dispersion from given force constants (7 atoms): 1 s on 1 vCPU (Intel Xeon).", "Together these used 126 vCPU-hours."]}}